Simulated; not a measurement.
{"formula": "Y2CuO4", "space_group": "Cmce", "property": "phonon spectrum", "method": {"name": "harmonic phonons by finite displacements in r²SCAN", "program": "Our DFT code for the forces and phonopy 4.13 for the interpolation, with our own scripts for the force constants and sums", "known_error": "In our tests of r²SCAN, 11 of 136 crystals with a measured structure had an imaginary mode, and in 7 crystals whose lowest mode was at 20i to 73i cm⁻¹, VASP's lay within 9 cm⁻¹ of it."}, "notes": ["The force constants are from frozen waves at 6 distinct wavevectors, on a superlattice that is at least 10 Å across.", "The LO–TO splitting is from Born charges and ε∞ found by perturbation theory in our DFT code with PBEsol+U, on the crystal as relaxed in PBEsol+U, with a U of 7 eV on Cu, so the longitudinal modes and the highest frequency are less sure than the rest.", "The zone's boundary is listed only where a wave doubles the cell.", "A negative frequency is an imaginary one.", "Wavevectors q are in the reciprocal axes of the conventional cell.", "The remaining notes are on the crystal's structure and ground state.", "r²SCAN can choose the wrong magnetic order, or give one to a crystal that really has none."], "caution": "Some of these results are doubtful; see the notes after them.", "structure": {"cell": {"a": 11.765, "b": 5.454, "c": 5.451}, "sites": [["Y", "8d", 0.3467, 0, 0], ["Cu", "4a", 0, 0, 0], ["O", "8e", 0.25, 0.2416, 0.25], ["O", "8f", 0, 0.2058, 0.7064]], "relaxed_in": "r²SCAN", "starting_structure": "a calculated one from the Materials Project"}, "values": {"has_imaginary_modes": true, "most_imaginary_frequency_cm-1": -25, "most_imaginary_at": "q = (1, 0, 0)", "highest_frequency_cm-1": 622, "optical_frequencies_at_gamma_cm-1": [100, 118, 122, 154, 161, 163, 164, 174, 176, 203, 211, 229, 251, 269, 287, 296, 298, 311, 329, 329, 335, 341, 345, 347, 348, 358, 373, 381, 387, 393, 440, 530, 533, 534, 536, 541, 541, 613, 622], "frequencies_at_zone_boundary_cm-1": {"q = (1, 0, 0)": [-25, 43, 76, 83, 130, 142, 146, 148, 156, 176, 178, 187, 205, 224, 228, 245, 252, 259, 267, 288, 311, 324, 328, 328, 338, 348, 360, 368, 373, 377, 401, 413, 440, 472, 533, 533, 536, 541, 541, 594, 615, 620], "q = (0, 0, 1/2)": [54, 54, 90, 90, 134, 134, 141, 141, 191, 191, 201, 201, 215, 215, 222, 222, 264, 264, 296, 296, 316, 316, 330, 330, 340, 340, 368, 368, 402, 402, 445, 445, 447, 447, 472, 472, 546, 546, 587, 587, 597, 597], "q = (1/2, 1/2, 0)": [71, 71, 118, 118, 139, 139, 143, 143, 174, 174, 193, 193, 218, 218, 227, 227, 253, 253, 282, 282, 309, 309, 328, 328, 348, 348, 392, 392, 401, 401, 440, 440, 460, 460, 463, 463, 549, 549, 583, 583, 592, 592], "q = (1, 0, 1/2)": [91, 91, 134, 134, 137, 137, 148, 148, 170, 170, 185, 185, 219, 219, 226, 226, 244, 244, 255, 255, 316, 316, 346, 346, 352, 352, 384, 384, 414, 414, 432, 432, 455, 455, 472, 472, 558, 558, 571, 571, 592, 592], "q = (1/2, 1/2, 1/2)": [111, 111, 122, 122, 139, 139, 149, 149, 158, 158, 176, 176, 229, 229, 237, 237, 264, 264, 284, 284, 320, 320, 330, 330, 385, 385, 423, 423, 426, 426, 466, 466, 468, 468, 491, 491, 510, 510, 552, 552, 556, 556]}, "dispersion_cm-1": {"(ζ, 0, 0)": {"ζ = 0": [0, 0, 0, 100, 118, 122, 156, 161, 163, 164, 174, 176, 203, 211, 229, 251, 269, 287, 298, 311, 323, 329, 329, 335, 341, 345, 347, 358, 373, 381, 387, 393, 440, 470, 533, 534, 536, 541, 541, 581, 613, 622], "ζ = 1/2*": [16, 19, 85, 87, 100, 135, 154, 155, 160, 173, 175, 181, 204, 220, 237, 238, 266, 282, 285, 289, 308, 308, 322, 337, 342, 345, 366, 373, 376, 384, 393, 394, 441, 471, 533, 533, 536, 541, 541, 588, 613, 622], "ζ = 1": [-25, 43, 76, 83, 130, 142, 146, 148, 156, 176, 178, 187, 205, 224, 228, 245, 252, 259, 267, 288, 311, 324, 328, 328, 338, 348, 360, 368, 373, 377, 401, 413, 440, 472, 533, 533, 536, 541, 541, 594, 615, 620]}, "(0, ζ, 0)": {"ζ = 0": [0, 0, 0, 100, 122, 127, 154, 161, 163, 164, 174, 176, 203, 211, 230, 251, 269, 287, 296, 298, 311, 329, 329, 335, 345, 347, 348, 358, 368, 373, 387, 393, 440, 457, 530, 533, 536, 541, 541, 592, 613, 622], "ζ = 1/2*": [-35, 87, 116, 127, 136, 141, 150, 153, 170, 172, 190, 204, 208, 220, 227, 237, 243, 246, 264, 301, 311, 321, 327, 343, 348, 351, 360, 387, 401, 412, 439, 441, 460, 460, 462, 467, 545, 557, 576, 590, 590, 591], "ζ = 7/12*": [-37, 100, 114, 122, 125, 140, 146, 163, 164, 168, 189, 207, 212, 221, 228, 240, 241, 244, 263, 296, 304, 328, 328, 338, 349, 352, 358, 380, 411, 414, 423, 433, 448, 461, 480, 484, 549, 558, 560, 582, 597, 598], "ζ = 1": [-25, 43, 76, 83, 130, 142, 146, 148, 156, 176, 178, 187, 205, 224, 228, 245, 252, 259, 267, 288, 311, 324, 328, 328, 338, 348, 360, 368, 373, 377, 401, 413, 440, 472, 533, 533, 536, 541, 541, 594, 615, 620]}, "(0, 0, ζ)": {"ζ = 0": [0, 0, 0, 111, 118, 122, 154, 161, 163, 164, 174, 176, 203, 211, 229, 251, 269, 288, 296, 298, 311, 329, 335, 341, 345, 347, 348, 350, 363, 373, 381, 393, 440, 463, 530, 534, 536, 541, 541, 593, 613, 622], "ζ = 1/4*": [27, 44, 92, 109, 122, 131, 140, 146, 160, 179, 182, 183, 187, 232, 241, 248, 261, 279, 290, 306, 308, 327, 331, 332, 335, 347, 358, 374, 377, 379, 398, 416, 430, 499, 502, 502, 520, 545, 562, 591, 606, 618], "ζ = 1/2": [54, 54, 90, 90, 134, 134, 141, 141, 191, 191, 201, 201, 215, 215, 222, 222, 264, 264, 296, 296, 316, 316, 330, 330, 340, 340, 368, 368, 402, 402, 445, 445, 447, 447, 472, 472, 546, 546, 587, 587, 597, 597]}}, "density_of_states": {"bin_width_cm-1": 40, "percent_of_modes": [1, 2, 5, 12, 10, 7, 9, 7, 8, 9, 8, 4, 5, 6, 6, 2], "percent_imaginary": 0.1}, "mean_frequency_cm-1": null, "zero_point_energy_meV_per_atom": null, "vibrational_entropy_J_per_K_mol_atoms": null, "isochoric_heat_capacity_J_per_K_mol_atoms": null}, "ground_state": {"method": "r²SCAN", "program": "our DFT code", "energy_above_hull_meV_per_atom": 19, "magnetic_order": "antiferromagnetic"}, "notes_on_the_results": {"notes": ["There are imaginary modes at 1 of the 6 wavevectors that were calculated. The lowest calculated mode is 25i cm⁻¹ at the zone-boundary point q = (1, 0, 0). It has 79% of its kinetic energy on Y and 21% on O, and moves the atoms mostly along c. So the crystal would distort at 0 K, unless zero-point motion prevents it. Heat can make such a structure stable, which harmonic phonons can't show. The interpolation between the waves goes down to 36i cm⁻¹, which may be its own error.", "The optical frequencies at Γ are without the shift of the longitudinal modes, which takes none above the highest.", "The sums over the modes don't count as values, since they need every mode to be real. With every imaginary mode, which is 0.1% of all, taken as a real one of the same size, the sums over the zone give a mean frequency of 318 cm⁻¹, a zero-point energy of 59.2 meV per atom, and at 298 K an entropy of 20.6 and a heat capacity of 20.1 J/(K·mol of atoms).", "The forces are those of its calculated antiferromagnetic order at 0 K.", "The dispersion's lines are in the reciprocal axes of the conventional cell, and run from Γ up to the wave that doubles the primitive cell. A point with * is interpolated, which is least sure for the lowest branches, and can make a real mode imaginary. At ζ = 0 the longitudinal modes have their shift for that direction. A mode with * that lies below the lowest calculated one may be the interpolation's own error. Here the interpolation may well make the lowest modes too soft.", "The remaining notes are on the crystal's structure and ground state.", "An estimate puts this formula's other structure higher. It rests on a stored DFT result in our DFT code's r²SCAN+rVV10, shifted by a fit to the scale of our DFT code's r²SCAN. Only the shift depends on a structure that a learned potential relaxed.", "Without a U, the gap in r²SCAN of a compound with moments on an open d shell can be several times too narrow."]}, "run_times": {"this_property": ["Our DFT code, r²SCAN single point, 60 runs (spin-polarised): from 22 s (14 atoms, 288 k-points) to 2.2 min (28 atoms, 144 k-points) on 16 vCPUs (AMD EPYC), summing to 64 min.", "Our DFT code, PBEsol+U single point, 4 runs (14 atoms, spin-polarised): from 7 s (36 k-points, light settings) to 16 s (75 k-points) on 4 vCPUs (AMD EPYC), summing to 45 s.", "Our DFT code, PBEsol+U single point (14 atoms, 256 k-points, spin-polarised): 13 s on 16 vCPUs (AMD EPYC).", "Our DFT code, PBEsol+U search for the lowest filling of the orbitals, 2 runs (14 atoms, 3×3×3 k-mesh, spin-polarised, light settings): 5 to 7 s each on 4 vCPUs (AMD EPYC).", "Our DFT code, PBEsol+U relaxation (14 atoms, 75 k-points, spin-polarised, 6 steps): 17 s on 16 vCPUs (AMD EPYC).", "Our DFT code, PBEsol+U single point with band energies, 2 runs (14 atoms, 256 k-points, spin-polarised): 14 s (bands at 46 k-points) and 26 s (bands at 199 k-points) on 16 vCPUs (AMD EPYC).", "Our DFT code, PBEsol+U DFPT permittivity and Born charges with their ground state (14 atoms, 128 k-points, 512-point k-mesh for the field's response in a reduced basis, spin-polarised): 3.6 min on 16 vCPUs (AMD EPYC).", "phonopy, phonon spectrum and thermal properties from given force constants (14 atoms): 4 s on 4 vCPUs (AMD EPYC).", "phonopy, phonon density of states from given force constants (14 atoms): 2 s on 4 vCPUs (AMD EPYC).", "phonopy, phonon dispersion from given force constants (14 atoms): 1 s on 4 vCPUs (AMD EPYC).", "Together these used 18 vCPU-hours."]}}